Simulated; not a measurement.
{"formula": "Bi12SiO20", "space_group": "I23", "property": "band gap", "method": {"name": "HSE06, without phonons or spin–orbit coupling, but for the values that name the coupling", "program": "dft", "known_error": "In our tests on 56 compounds of Tl, Pb or Bi, HSE06 without spin–orbit coupling missed the measured gap by 0.5 eV on average, and was usually too wide."}, "notes": ["HSE06's band edges were sought on its k-mesh, at points where the ground state's bands lie at or near their edges, and where its own levels pointed to a narrower gap. So a place that symmetry doesn't fix is usually taken from those bands, and is only rough.", "The change that spin–orbit coupling makes to the gap is from HSE06 made self-consistent with it.", "In our tests on 16 gaps under 4 eV, HSE06 with the coupling was 0.2 eV narrower than measured on average, and it can be 1 eV narrower in an ionic crystal.", "Coordinates of k are in the reciprocal axes of the conventional cell."], "caution": "The crystal's structure or ground state is in some doubt; see the notes after the results.", "values": {"band_gap_eV": 3.61, "gap_type": "indirect", "valence_top_at": "Γ", "conduction_bottom_at": "H", "least_direct_gap_eV": 3.92, "least_direct_gap_at": "near k = (0.6, 0, 0)", "band_gap_with_spin_orbit_eV": 3.24, "least_direct_gap_with_spin_orbit_eV": 3.5}, "measured": ["The measured optical gap is 3.25 eV, at an unstated temperature, by spectroscopic ellipsometry, on a single crystal, taken here to be of the form with space group I23 (Isik et al., Materials Science in Semiconductor Processing, 2020).", "A measured optical gap includes the effect of vibrations, which usually narrow it, by as much as 1 eV in the widest gaps. The exciton's binding lowers it too, and only some calculations include that. It can lie above a calculated one where the gap is indirect or forbidden, or where it is read from a Tauc plot, which depends on the kind of transition that is assumed.", "Measured: band gap 3.25 eV (sillenite, single crystal).", "Measured: band gap 3.25 eV (298 K)."], "structure": {"cell": {"a": 10.147}, "sites": [["Bi", "24f", 0.0162, 0.1759, 0.3178], ["Si", "2a", 0, 0, 0], ["O", "8c", 0.1972, 0.1972, 0.1972], ["O", "8c", 0.4061, 0.4061, 0.4061], ["O", "24f", 0.0136, 0.3667, 0.7503]], "relaxed_in": "r²SCAN", "starting_structure": "a measured one from the Crystallography Open Database"}, "ground_state": {"method": "r²SCAN", "program": "dft", "energy_above_hull_meV_per_atom": 0, "band_gap_eV": 2.91, "band_gap_with_spin_orbit_eV": 2.57, "magnetic_order": "none"}, "notes_on_the_results": {"notes": ["The remaining notes are on the crystal's structure and ground state.", "The ground state's band edges weren't searched for again with spin–orbit coupling, so its gap with that may be too wide."]}, "run_times": {"this_property": ["HSE06 single point with band energies, 2 runs (33 atoms, bands at 2 k-points): 85 s (2×2×2 k-mesh) and 2.4 min (3×3×3 k-mesh) on 16 vCPUs.", "HSE06+SOC single point with band energies (33 atoms, 2×2×2 k-mesh, bands at 2 k-points): 5.8 min on 32 vCPUs (AMD EPYC).", "Together these used 4.1 vCPU-hours."]}}